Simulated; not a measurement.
{"formula": "CaZrV2O8", "space_group": "I-4m2", "property": "infrared spectrum", "method": {"name": "r²SCAN, from the harmonic vibrations at Γ and the Born charges", "program": "dft", "known_error": "In our tests of r²SCAN on 200 measured infrared and Raman lines of 41 crystals, half of the frequencies were within 1.6% and nine in ten within 7%, soft ones worst, but no intensity was compared with a measurement."}, "notes": ["By symmetry, the optical modes are 4A1 + 2B1, seen in Raman spectra alone; 7B2 + 9E, seen in both Raman and infrared spectra; and 2A2, seen in neither.", "Only a few kinds of bond are examined in naming a mode's motion, so it may also stretch others.", "The lines are at their harmonic, transverse frequencies. Stability away from Γ wasn't calculated. Intensities are areas, averaged over directions and for a mole of the formula as it's written. A relative one has the largest as 100, and is null where symmetry forbids the line. Brackets give the direction of the field that is absorbed. Only the main shares of the kinetic energy are given.", "The remaining notes are on the crystal's structure and ground state.", "In our tests on thirteen oxides of pentavalent V, the gap in r²SCAN was from 13% narrower than the measured one to 30% wider, and more often wider."], "structure": {"cell": {"a": 7.011, "c": 6.143}, "sites": [["Ca", "2a", 0, 0, 0], ["Zr", "2c", 0, 0.5, 0.25], ["V", "2b", 0, 0, 0.5], ["V", "2d", 0, 0.5, 0.75], ["O", "8i", 0.1964, 0, 0.6649], ["O", "8i", 0.3219, 0, 0.0612]], "relaxed_in": "r²SCAN", "starting_structure": "a calculated one from the Materials Project"}, "values": {"infrared_active_lines": 16, "strongest_line_cm-1": 770, "its_intensity_km_per_mol": 6308, "total_intensity_km_per_mol": 13958, "highest_polar_longitudinal_frequency_cm-1": 979, "lines": [{"frequency_cm-1": 88, "symmetry": "A2", "relative_intensity": null, "raman_active": false, "kinetic_energy": "O 100%", "motion": "turns VO₄ groups"}, {"frequency_cm-1": 152, "symmetry": "E (⊥ c)", "relative_intensity": 0, "raman_active": true, "kinetic_energy": "V 37%, O 33%, Zr 17%", "motion": "shifts VO₄ groups"}, {"frequency_cm-1": 167, "symmetry": "E (⊥ c)", "relative_intensity": 0, "raman_active": true, "kinetic_energy": "O 77%", "motion": "turns VO₄ groups"}, {"frequency_cm-1": 179, "symmetry": "B2 (∥ c)", "relative_intensity": 7, "raman_active": true, "kinetic_energy": "Zr 53%, Ca 25%"}, {"frequency_cm-1": 198, "symmetry": "E (⊥ c)", "relative_intensity": 15, "raman_active": true, "kinetic_energy": "O 44%, Zr 30%, V 21%"}, {"frequency_cm-1": 200, "symmetry": "A2", "relative_intensity": null, "raman_active": false, "kinetic_energy": "O 100%", "motion": "turns VO₄ groups"}, {"frequency_cm-1": 236, "symmetry": "B2 (∥ c)", "relative_intensity": 24, "raman_active": true, "kinetic_energy": "O 46%, Ca 24%, Zr 16%", "motion": "stretches Zr–O"}, {"frequency_cm-1": 247, "symmetry": "E (⊥ c)", "relative_intensity": 12, "raman_active": true, "kinetic_energy": "O 76%"}, {"frequency_cm-1": 264, "symmetry": "B1", "relative_intensity": null, "raman_active": true, "kinetic_energy": "O 100%", "motion": "bends VO₄ groups"}, {"frequency_cm-1": 300, "symmetry": "E (⊥ c)", "relative_intensity": 2, "raman_active": true, "kinetic_energy": "Ca 48%, O 39%"}, {"frequency_cm-1": 302, "symmetry": "B2 (∥ c)", "relative_intensity": 3, "raman_active": true, "kinetic_energy": "O 37%, Ca 36%, V 27%", "motion": "shifts VO₄ groups"}, {"frequency_cm-1": 328, "symmetry": "E (⊥ c)", "relative_intensity": 0, "raman_active": true, "kinetic_energy": "O 70%, V 18%"}, {"frequency_cm-1": 364, "symmetry": "B1", "relative_intensity": null, "raman_active": true, "kinetic_energy": "O 100%", "motion": "bends VO₄ groups"}, {"frequency_cm-1": 378, "symmetry": "A1", "relative_intensity": null, "raman_active": true, "kinetic_energy": "O 100%", "motion": "bends VO₄ groups"}, {"frequency_cm-1": 406, "symmetry": "E (⊥ c)", "relative_intensity": 0, "raman_active": true, "kinetic_energy": "O 88%", "motion": "bends VO₄ groups"}, {"frequency_cm-1": 424, "symmetry": "B2 (∥ c)", "relative_intensity": 0, "raman_active": true, "kinetic_energy": "O 71%, V 24%", "motion": "bends VO₄ groups"}, {"frequency_cm-1": 473, "symmetry": "A1", "relative_intensity": null, "raman_active": true, "kinetic_energy": "O 100%", "motion": "bends VO₄ groups"}, {"frequency_cm-1": 508, "symmetry": "B2 (∥ c)", "relative_intensity": 2, "raman_active": true, "kinetic_energy": "O 71%, V 26%", "motion": "bends VO₄ groups"}, {"frequency_cm-1": 770, "symmetry": "E (⊥ c)", "relative_intensity": 100, "raman_active": true, "kinetic_energy": "O 65%, V 35%", "motion": "stretches V–O antisymmetrically"}, {"frequency_cm-1": 775, "symmetry": "B2 (∥ c)", "relative_intensity": 27, "raman_active": true, "kinetic_energy": "O 61%, V 38%", "motion": "stretches V–O antisymmetrically"}, {"frequency_cm-1": 854, "symmetry": "E (⊥ c)", "relative_intensity": 1, "raman_active": true, "kinetic_energy": "O 72%, V 27%", "motion": "stretches V–O antisymmetrically"}, {"frequency_cm-1": 860, "symmetry": "B2 (∥ c)", "relative_intensity": 27, "raman_active": true, "kinetic_energy": "O 68%, V 31%", "motion": "stretches V–O antisymmetrically"}, {"frequency_cm-1": 897, "symmetry": "A1", "relative_intensity": null, "raman_active": true, "kinetic_energy": "O 100%", "motion": "stretches V–O symmetrically"}, {"frequency_cm-1": 921, "symmetry": "A1", "relative_intensity": null, "raman_active": true, "kinetic_energy": "O 100%", "motion": "stretches V–O symmetrically"}]}, "ground_state": {"method": "r²SCAN", "program": "dft", "energy_above_hull_meV_per_atom": 0, "magnetic_order": "none"}, "notes_on_the_results": {"notes": ["The Born charges, as means over directions and each element's atoms, are 2.68 for Ca, 6.27 for Zr, 4.09 for V and −2.14 for O. A line's dipole needn't follow from the mean Born charges, since their principal values run from 2.81 to 5.98 for V and from −4.83 to −0.78 for O."]}, "run_times": {"this_property": ["r²SCAN DFPT Γ-point phonons, permittivity and Born charges with their ground state (12 atoms, 5×5×5 k-mesh, further k-points of its own for the field's response): 1.8 min on 4 vCPUs (Intel Xeon Platinum 8488C)."]}}